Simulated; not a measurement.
{"formula": "CoPt3", "space_group": "Pm-3m", "property": "magnetocrystalline anisotropy and orbital moments", "method": {"name": "r²SCAN with spin–orbit coupling, by second variation with a local stand-in for r²SCAN's exchange–correlation kernel in the spins' response", "program": "dft", "known_error": "We haven't tested its orbital moments against measurements."}, "notes": ["Orbital moments are means over a site's atoms, within atomic spheres, in second variation, and positive where parallel to the atom's spin.", "The finest k-mesh has 686 points, with 45 empty bands and a smearing of 0.1 eV.", "The remaining notes are on the crystal's structure and ground state.", "r²SCAN can give a metal moments that are too large, or that the real one lacks, and can choose the wrong order."], "caution": "The crystal's structure or ground state is in some doubt; see the notes after the results.", "values": {"anisotropy_constant_MJ_per_m3": null, "spin_magnetisation_T": 0.59, "orbital_moments_μB": {"spins along a": {"Co": 0.063, "Pt": 0.046}}}, "measured": ["Measured: saturation magnetisation 0.377 T."], "structure": {"cell": {"a": 3.871}, "sites": [["Co", "1a", 0, 0, 0], ["Pt", "3c", 0, 0.5, 0.5]], "relaxed_in": "r²SCAN", "starting_structure": "a measured one from the Crystallography Open Database"}, "ground_state": {"method": "r²SCAN", "program": "dft", "energy_above_hull_meV_per_atom": 0, "magnetic_order": "ferromagnetic"}, "notes_on_the_results": {"notes": ["Spin–orbit coupling is added to the collinear state by second variation. In r²SCAN the spin moments within atomic spheres are Co 2.27, Pt 0.27 μB.", "The crystal and its order are cubic, so to second order in the coupling no direction is favoured. The fourth-order constant that is left isn't calculated. In a metal it is usually some hundredths of a MJ/m³, but can be much more where an atom has a large orbital moment.", "The remaining notes are on the crystal's structure and ground state.", "Learned potentials relaxed some other structures of this formula and put them higher, and DFT didn't calculate them, so one may still be lower."]}, "run_times": {"this_property": ["r²SCAN single point with force-theorem magnetic anisotropy (4 atoms, 686 k-points, spin-polarised): 38 s on 4 vCPUs (Intel Xeon)."]}}